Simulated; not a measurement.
{"material": "amorphous Be₀.₆Zr₀.₄O₁.₄ on GaN", "family": "amorphous insulators on GaN and silicon carbide", "design": {"channel": "GaN", "host": "Be", "guest": "Zr", "share": 0.4, "nitrogen": 0}, "what": "one cell of amorphous Be₀.₆Zr₀.₄O₁.₄", "formula": "Be30Zr20O70", "method": "Quenched from the melt with the learned potential PET-MAD, which also gave the vibrations, and relaxed with its cell in r²SCAN (our DFT code). The gap with vibrations is from one snapshot, so its difference from the gap at rest is noisy. A gap is at Γ. It passes over one filled level for every 20 anions, and up to as many empty ones that are spread over fewer than ten atoms. The optical permittivity is from r²SCAN in VASP.", "check_against_measurements": {"summary": "Barriers for holes were compared with 18 photoemission values from three groups, mostly of simple oxides on GaN. A change of insulator within one group's values was 0.63 eV off, against 1.03 eV for predicting no change, but among the metal oxides alone it was hardly better than predicting no change. Barriers for electrons failed the same check (1.6 eV off, no better than no change), and oxynitrides, the interface's own dipole and the other properties are unchecked.", "properties": {"barrier for holes": {"bar": "missed, with an error in a change of 0.63 eV, where 0.5 was allowed and predicting no change gives 1.03", "least_change_taken_as_resolved": "0.65 eV"}}, "failed": {"barrier for electrons": "an error in a change of 1.63 eV, against a bar of 0.50 and 1.60 for predicting no change"}}, "known_limit": "Against 12 measured cases on GaN and SiC, ten of this method's conduction edges were within about 0.8 eV, as often high as low. MgO's was about 3 eV too low, and that of an oxide of Al and Ti 1.5 eV too high. So a change in the barrier for electrons between insulators was no better than predicting none.", "caveats": ["By our own rule, a cell is partly crystallised if its cations' strongest Bragg peak is over half a perfect crystal's. Glassy ones have 0.15 to 0.4 of it, and some lie between.", "The hybrid's gaps of these glasses can miss those of real films by about 2 eV either way. Silica's is 9.9 eV against a measured 8.9 (Afanas'ev and Stesmans, 2000), and MgO's barriers on GaN are 2.3 eV for holes and 0.1 for electrons, against a measured 1.2 and 2.8 (Supardan and colleagues, 2019)."], "quench_ps": 15.0, "partly_crystallised": false, "density_g_cm3": 4.248, "optical_permittivity_zz": 3.799, "gap_ev": {"r2scan": 4.332, "hse06": 5.443, "dielectric_dependent_pbe0": 6.346, "dielectric_dependent_pbe0_with_vibrations": 6.201}, "cations": {"Be": {"anions_around": 3.6, "median_bond_angstrom": 1.603}, "Zr": {"anions_around": 6.6, "median_bond_angstrom": 2.132}}, "largest_force_left_ev_angstrom": 0.03, "structure_from_learned_potential": {"lattice_angstrom": [[10.797, 0.0, 0.0], [0.0, 10.797, 0.0], [0.0, 0.0, 10.797]], "sites_fractional": [["Zr", 0.4217, 0.0108, 0.9887], ["Be", 0.26, 0.9145, 0.7456], ["Zr", 0.4279, 0.1603, 0.4397], ["Be", 0.7122, 0.0795, 0.9812], ["Zr", 0.0353, 0.5566, 0.4469], ["O", 0.4351, 0.4682, 0.592], ["O", 0.9517, 0.5885, 0.6219], ["O", 0.5551, 0.258, 0.8196], ["O", 0.6716, 0.181, 0.2817], ["Be", 0.1587, 0.7342, 0.3211], ["O", 0.7504, 0.3303, 0.6926], ["Be", 0.5182, 0.4069, 0.3763], ["O", 0.605, 0.343, 0.4717], ["O", 0.3623, 0.395, 0.9115], ["Zr", 0.127, 0.1942, 0.6209], ["Be", 0.193, 0.3809, 0.1781], ["O", 0.4361, 0.8362, 0.0734], ["Be", 0.2129, 0.3628, 0.4247], ["O", 0.4757, 0.543, 0.3446], ["Zr", 0.2361, 0.2537, 0.9336], ["O", 0.716, 0.1056, 0.7028], ["O", 0.6585, 0.6202, 0.5279], ["O", 0.5417, 0.7857, 0.3267], ["O", 0.1924, 0.5612, 0.6401], ["O", 0.6083, 0.6281, 0.1452], ["O", 0.1941, 0.5694, 0.8793], ["Zr", 0.3435, 0.5049, 0.7522], ["O", 0.4781, 0.0396, 0.2688], ["Zr", 0.2852, 0.7249, 0.9363], ["O", 0.0132, 0.9191, 0.8589], ["O", 0.9086, 0.4485, 0.3539], ["O", 0.543, 0.9544, 0.8447], ["Be", 0.4021, 0.7553, 0.6499], ["O", 0.4129, 0.6147, 0.0092], ["O", 0.8564, 0.9814, 0.3663], ["O", 0.13, 0.7303, 0.478], ["O", 0.823, 0.2277, 0.4797], ["O", 0.3856, 0.6848, 0.7712], ["Be", 0.7127, 0.6689, 0.0421], ["Zr", 0.5186, 0.235, 0.1559], ["O", 0.7651, 0.948, 0.9462], ["Zr", 0.3356, 0.8924, 0.2693], ["Zr", 0.63, 0.4607, 0.6319], ["Be", 0.6474, 0.4816, 0.0929], ["Be", 0.8603, 0.9845, 0.2267], ["Zr", 0.9909, 0.645, 0.0819], ["Be", 0.8333, 0.5302, 0.8723], ["Be", 0.3293, 0.0036, 0.5905], ["Zr", 0.0513, 0.5088, 0.7694], ["O", 0.5871, 0.1035, 0.0399], ["O", 0.0552, 0.1062, 0.4639], ["O", 0.9483, 0.954, 0.1199], ["O", 0.0666, 0.3632, 0.5154], ["Be", 0.5443, 0.6511, 0.2711], ["O", 0.954, 0.6206, 0.8889], ["O", 0.4418, 0.1182, 0.6329], ["Be", 0.6579, 0.8627, 0.8738], ["Be", 0.8264, 0.2241, 0.6245], ["O", 0.361, 0.1922, 0.0737], ["O", 0.9485, 0.1615, 0.6922], ["O", 0.0568, 0.6397, 0.2667], ["O", 0.7941, 0.1819, 0.9188], ["Be", 0.8517, 0.4523, 0.2252], ["Be", 0.5141, 0.3757, 0.8975], ["O", 0.7187, 0.3985, 0.1937], ["Be", 0.3899, 0.4776, 0.0487], ["Be", 0.3852, 0.5604, 0.4806], ["O", 0.7319, 0.9408, 0.1781], ["O", 0.8931, 0.7432, 0.4478], ["O", 0.4205, 0.6977, 0.5247], ["O", 0.5431, 0.4949, 0.8078], ["Zr", 0.8657, 0.0115, 0.7821], ["O", 0.9202, 0.3995, 0.8604], ["Zr", 0.5857, 0.9778, 0.6533], ["O", 0.7463, 0.5884, 0.7522], ["Be", 0.3198, 0.5563, 0.282], ["Be", 0.6854, 0.22, 0.4337], ["O", 0.3487, 0.1315, 0.849], ["Zr", 0.6426, 0.9563, 0.3381], ["Zr", 0.9796, 0.2572, 0.3744], ["O", 0.6398, 0.8532, 0.5198], ["O", 0.3027, 0.4698, 0.1644], ["Be", 0.6415, 0.5964, 0.8602], ["O", 0.1693, 0.3329, 0.7647], ["Be", 0.1755, 0.7002, 0.6083], ["Be", 0.8178, 0.8846, 0.0701], ["O", 0.1261, 0.3506, 0.053], ["Be", 0.0488, 0.8562, 0.7375], ["O", 0.1468, 0.3196, 0.2973], ["Be", 0.6981, 0.233, 0.7928], ["O", 0.14, 0.884, 0.311], ["O", 0.5322, 0.3971, 0.0502], ["O", 0.8982, 0.2304, 0.1934], ["O", 0.0724, 0.144, 0.9592], ["Be", 0.5561, 0.7326, 0.4749], ["O", 0.2772, 0.255, 0.5067], ["O", 0.1304, 0.7668, 0.0401], ["Be", 0.4525, 0.1758, 0.7647], ["O", 0.2724, 0.9136, 0.8924], ["O", 0.7327, 0.8603, 0.7373], ["O", 0.9494, 0.8895, 0.6377], ["O", 0.2619, 0.9878, 0.1222], ["Zr", 0.8001, 0.7214, 0.6072], ["O", 0.9293, 0.4704, 0.1074], ["O", 0.3353, 0.9962, 0.4443], ["Be", 0.7629, 0.2654, 0.221], ["O", 0.2969, 0.7083, 0.2735], ["O", 0.2533, 0.5069, 0.4107], ["Be", 0.515, 0.7125, 0.0448], ["O", 0.2049, 0.0305, 0.6652], ["O", 0.6234, 0.7316, 0.9355], ["O", 0.7255, 0.5333, 0.9745], ["Zr", 0.9482, 0.292, 0.0089], ["O", 0.8332, 0.7387, 0.0836], ["Zr", 0.1048, 0.9608, 0.0235], ["Zr", 0.0067, 0.9028, 0.4461], ["O", 0.3923, 0.8951, 0.6625], ["O", 0.1717, 0.7934, 0.7166], ["O", 0.4414, 0.3013, 0.3132], ["O", 0.6089, 0.0877, 0.4789]]}, "structure_after_r2scan": {"lattice_angstrom": [[10.912, 0.068, 0.005], [0.068, 10.631, 0.056], [0.005, 0.056, 10.834]], "sites_fractional": [["Zr", 0.4229, 0.0093, 0.9882], ["Be", 0.2603, 0.9147, 0.7464], ["Zr", 0.4282, 0.1639, 0.4422], ["Be", 0.7112, 0.0796, 0.981], ["Zr", 0.0204, 0.5662, 0.4448], ["O", 0.4352, 0.4641, 0.5906], ["O", 0.951, 0.5898, 0.6267], ["O", 0.5557, 0.2597, 0.8172], ["O", 0.6725, 0.1771, 0.2837], ["Be", 0.1602, 0.7361, 0.3204], ["O", 0.752, 0.3305, 0.6924], ["Be", 0.5206, 0.4071, 0.3758], ["O", 0.6052, 0.3414, 0.4722], ["O", 0.3633, 0.3957, 0.9114], ["Zr", 0.1262, 0.1981, 0.621], ["Be", 0.1917, 0.3839, 0.1782], ["O", 0.4446, 0.8413, 0.0809], ["Be", 0.2113, 0.3675, 0.4236], ["O", 0.4787, 0.544, 0.3433], ["Zr", 0.2372, 0.2552, 0.9367], ["O", 0.7139, 0.1039, 0.7066], ["O", 0.6605, 0.6164, 0.528], ["O", 0.5474, 0.785, 0.3279], ["O", 0.1911, 0.5599, 0.6407], ["O", 0.6076, 0.6265, 0.1434], ["O", 0.193, 0.5663, 0.8784], ["Zr", 0.3403, 0.4985, 0.7469], ["O", 0.478, 0.0433, 0.2699], ["Zr", 0.2816, 0.7202, 0.9318], ["O", 0.0141, 0.9222, 0.8577], ["O", 0.9028, 0.4521, 0.3512], ["O", 0.5435, 0.9549, 0.8444], ["Be", 0.4017, 0.7541, 0.6484], ["O", 0.4116, 0.618, 0.0107], ["O", 0.8577, 0.9771, 0.3657], ["O", 0.129, 0.7328, 0.4778], ["O", 0.8234, 0.2272, 0.4791], ["O", 0.3807, 0.6803, 0.7678], ["Be", 0.7112, 0.667, 0.0409], ["Zr", 0.5177, 0.2311, 0.1576], ["O", 0.7642, 0.9465, 0.9448], ["Zr", 0.3355, 0.8965, 0.2693], ["Zr", 0.628, 0.4587, 0.6334], ["Be", 0.6459, 0.4787, 0.0912], ["Be", 0.8611, 0.9824, 0.2262], ["Zr", 0.9886, 0.6464, 0.0832], ["Be", 0.8342, 0.5294, 0.8733], ["Be", 0.3311, 0.0062, 0.5921], ["Zr", 0.051, 0.5095, 0.771], ["O", 0.5864, 0.103, 0.0384], ["O", 0.0549, 0.1049, 0.4638], ["O", 0.9474, 0.9502, 0.1187], ["O", 0.0618, 0.3657, 0.515], ["Be", 0.5473, 0.6513, 0.27], ["O", 0.9531, 0.6213, 0.8908], ["O", 0.4428, 0.1216, 0.634], ["Be", 0.6584, 0.8624, 0.8737], ["Be", 0.8315, 0.2289, 0.6227], ["O", 0.3617, 0.1924, 0.0751], ["O", 0.9482, 0.162, 0.6902], ["O", 0.0582, 0.6438, 0.2657], ["O", 0.7928, 0.1839, 0.9213], ["Be", 0.8478, 0.4515, 0.2225], ["Be", 0.5138, 0.3774, 0.8974], ["O", 0.7186, 0.395, 0.1913], ["Be", 0.3911, 0.4778, 0.0492], ["Be", 0.3871, 0.5598, 0.4785], ["O", 0.7332, 0.9437, 0.1778], ["O", 0.895, 0.7334, 0.4479], ["O", 0.4251, 0.6977, 0.5245], ["O", 0.5425, 0.4974, 0.8073], ["Zr", 0.8637, 0.0089, 0.7797], ["O", 0.9225, 0.3976, 0.8614], ["Zr", 0.5856, 0.9767, 0.6539], ["O", 0.7465, 0.588, 0.7533], ["Be", 0.321, 0.5562, 0.2817], ["Be", 0.6862, 0.2177, 0.4355], ["O", 0.3498, 0.1337, 0.8495], ["Zr", 0.6438, 0.9578, 0.3375], ["Zr", 0.9796, 0.2588, 0.374], ["O", 0.6417, 0.8513, 0.5211], ["O", 0.3031, 0.4698, 0.1639], ["Be", 0.6414, 0.595, 0.8596], ["O", 0.1716, 0.3323, 0.764], ["Be", 0.1733, 0.6998, 0.6076], ["Be", 0.8156, 0.8843, 0.0701], ["O", 0.1257, 0.3525, 0.0547], ["Be", 0.0489, 0.8586, 0.7366], ["O", 0.1437, 0.3243, 0.2981], ["Be", 0.6984, 0.2324, 0.7923], ["O", 0.1401, 0.8888, 0.3107], ["O", 0.5312, 0.3965, 0.0495], ["O", 0.898, 0.2273, 0.1963], ["O", 0.075, 0.1452, 0.9615], ["Be", 0.559, 0.7315, 0.4744], ["O", 0.2732, 0.2553, 0.505], ["O", 0.1296, 0.7633, 0.0378], ["Be", 0.453, 0.1772, 0.7659], ["O", 0.273, 0.9118, 0.8926], ["O", 0.7326, 0.8582, 0.7377], ["O", 0.949, 0.8886, 0.6372], ["O", 0.2606, 0.9874, 0.1202], ["Zr", 0.7984, 0.7191, 0.609], ["O", 0.928, 0.4701, 0.1075], ["O", 0.3378, 0.9977, 0.4468], ["Be", 0.7628, 0.2604, 0.2215], ["O", 0.2974, 0.711, 0.2733], ["O", 0.26, 0.5076, 0.4103], ["Be", 0.5149, 0.7139, 0.0449], ["O", 0.2074, 0.0333, 0.666], ["O", 0.622, 0.7309, 0.9346], ["O", 0.7251, 0.5298, 0.9733], ["Zr", 0.9489, 0.2901, 0.011], ["O", 0.8287, 0.7362, 0.084], ["Zr", 0.1042, 0.9589, 0.0243], ["Zr", 0.0096, 0.9057, 0.4456], ["O", 0.393, 0.8951, 0.6649], ["O", 0.1708, 0.7942, 0.7157], ["O", 0.4433, 0.3031, 0.3133], ["O", 0.6097, 0.0869, 0.4806]]}, "run_times": ["r²SCAN and HSE06 on the channel's crystal in our DFT code (4 atoms): 11 s on 16 vCPUs (Intel Xeon).", "melt, quench and vibrations of the glass with PET-MAD, 6 runs (120 atoms): 2,564 to 3,360 s each on 4 vCPUs (AMD EPYC).", "r²SCAN relaxation of the glass in our DFT code, 6 runs (120 atoms): 174 to 343 s each on 16 vCPUs (AMD EPYC, Intel Xeon).", "levels of the glass in our DFT code, once with HSE06 and twice with dielectric-dependent PBE0, 6 runs (120 atoms): 174 to 747 s each on 16 vCPUs (AMD EPYC, Intel Xeon).", "melt and quench of the insulator on the channel with PET-MAD, 10 runs (304 atoms): 1,406 to 2,972 s each on 16 vCPUs (AMD EPYC).", "r²SCAN relaxation of the stack in our DFT code, 10 runs (394 atoms): 328 to 767 s each on 16 vCPUs (AMD EPYC, Intel Xeon)."]}